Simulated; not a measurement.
{"formula": "MgHfO3", "space_group": "Cmcm", "property": "spin–orbit splittings at the band edges", "method": {"name": "r²SCAN with spin–orbit coupling", "program": "dft", "known_error": "In our tests on 11 semiconductors with no atom heavier than tellurium, r²SCAN's split-off energies were typically 5% under the measured ones (in Carrier and Wei, arXiv:cond-mat/0403409), while its gaps are usually too narrow, and its spin splittings have had only one test against measurement (Sakano et al., arXiv:1205.3005)."}, "notes": ["The bands, and so the gap, were made self-consistent with spin–orbit coupling, with no atom moved.", "The crystal has an inversion, which with time reversal keeps every level twofold, so no band's spins are split.", "The remaining notes are on the crystal's structure and ground state.", "The gap in r²SCAN is typically 20 to 30% too narrow, by our tests."], "caution": "The crystal's structure or ground state is in some doubt; see the notes after the results.", "structure": {"cell": {"a": 7.812, "b": 7.741, "c": 7.769}, "sites": [["Mg", "4c", 0, 0.0193, 0.25], ["Mg", "4c", 0, 0.4533, 0.25], ["Hf", "8d", 0.25, 0.25, 0], ["O", "8e", 0.3366, 0, 0], ["O", "8f", 0, 0.1694, 0.569], ["O", "8g", 0.1671, 0.2296, 0.25]], "relaxed_in": "r²SCAN", "starting_structure": "a guess, made by putting other elements into another crystal's structure, and relaxing or resizing it with learned potentials"}, "values": {"r²SCAN_gap_without_the_coupling_eV": 3.73, "r²SCAN_gap_with_the_coupling_eV": 3.73, "valence_top_at": "Γ", "conduction_bottom_at": "Γ", "valence_spin_splitting_meV": 0, "valence_spin_splitting_coefficient_α_eV_Å": 0, "conduction_spin_splitting_meV": 0, "conduction_spin_splitting_coefficient_α_eV_Å": 0}, "ground_state": {"method": "r²SCAN", "program": "dft", "energy_above_hull_meV_per_atom": 201, "magnetic_order": "none"}, "notes_on_the_results": {"notes": ["Without the coupling, neither edge is a threefold level that lies clear of the other bands, so no split-off energy is given.", "The remaining notes are on the crystal's structure and ground state.", "Another structure of this formula, one from Alexandria in space group R3c, lies 169 meV per atom below the crystal."]}, "run_times": {"this_property": ["r²SCAN+SOC single point with band energies (20 atoms, 36 k-points, with a search for the band edges over many further k-points): 14 s on 16 vCPUs (AMD EPYC)."]}}